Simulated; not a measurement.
{"property": "how strain changes a hop's barrier", "host": "fluorite-type CaF2", "formula": "CaF2", "defect": "an interstitial Ti", "symbol": "Ti_i", "method": "Plane-wave PAW DFT, in a supercell of 120 sites with one k-point away from Γ, Gaussian smearing of 0.01 eV and no symmetry, at 0 K and without vibrations, dispersion or spin–orbit coupling. The starts are the lowest form and the highest saddle of the lowest path for long-range travel that a search with elastic bands had found in r²SCAN, without strain and with an older build. r²SCAN relaxed the atoms to 0.005 eV/Å without strain, and to 0.01 at each strain of the series. The saddle, to twice those forces, came from a minimum-mode search that tested its curvature and order once but not its ends, and was mostly followed by relaxations across that mode and our own Newton steps along it. HSE06 and PBEsol each moved the atoms again, without strain. Each method has its own lattice and elastic constants, and its cutoff's middle is 570 eV in r²SCAN, 510 eV in HSE06 and 510 eV in PBEsol. Each relaxed cell was searched for lower electronic states, with an open shell's net spin held. A strained one starts from the unstrained structure and magnetic order, so another form may come lower under strain. Dipoles come from the stress less the perfect supercell's, averaged over the defect's own symmetry. Charged formation energies have Kumagai and Oba's correction, with r²SCAN's static permittivity and its slope in the strain. Their dipoles take the band edge's own slope, in place of the program's estimated offset. A barrier is a plain difference of energies.", "known_error": "This kind missed its check against measurements. The main methods missed five measured migration volumes, all small, by 93% of their mean size on average. Only one was in a host with a gap, germanium, where r²SCAN has the right sign but over twice the size. No saddle's anisotropy was checked. A migration volume can depend on the supercell's size, mostly in oxides and Ge. In r²SCAN a larger supercell changed 13 of 77 migration volumes by over 10% and 0.5 Å³, with a median of 19% among those. Ten of them were among the 32 in oxides, and two among the five in Ge.", "definitions": "Strain and stress are positive in tension. The conventional cell's a lies along x and its b in the plane of x and y, and tensors are listed as xx, yy, zz, yz, xz and xy. The elastic dipole is minus the formation energy's slope in the strain, with the atoms' chemical potentials fixed. The relaxation volume is that energy's slope in the pressure, where 1 Å³ is 6.24 meV/GPa. It's the crystal's change of volume at a fixed number of sites. An atom's listed neighbours are only its nearest, and may leave out bonds that are over about a tenth longer. A charged defect's values depend on where its electrons go, and have the Fermi level tied to the valence band's top unless they name the conduction band. Where a strain splits either edge, dipoles and slopes take its mean. The barrier is the saddle's energy over the lowest form's, which needn't lie beside it, and leaves out the defect's formation. The migration dipole is the saddle's less the mean over the lowest form's orientations, and a positive migration volume means that pressure raises the barrier. Under biaxial strain the crystal is a film on the named plane with a free face, and under uniaxial stress a bar along the named direction with free sides, both by linear elasticity. Slopes are for the printed orientation under each equivalent plane or direction. The series takes at each sign the one that lowers the energy most, as if the defect could turn, and does so for the form and the saddle separately, so it gives the easiest copy of this hop, which needn't be enough for long-range travel. The barrier's slopes hold only while a strain splits the lowest form's orientations by less than kT.", "notes": ["This charge needn't be the stable one at a given Fermi level.", "All the methods share a supercell and k-point that needn't have the host's symmetry. Where an unpaired electron has nearly equal orbitals to choose from, that can pick one or turn the dipole.", "In r²SCAN the correction for the charge's images gives +5 Å³ of the relaxation volume of the lowest form, which is less sure for that."], "host_crystal": {"space_group": "Fm-3m", "a_b_c_Å": {"r²SCAN": [5.438, 5.438, 5.438], "HSE06": [5.468, 5.468, 5.468], "PBEsol": [5.42, 5.42, 5.42]}, "volume_per_atom_Å3": {"r²SCAN": 13.4, "HSE06": 13.62, "PBEsol": 13.27}, "bulk_modulus_GPa": {"r²SCAN": 89, "HSE06": 83, "PBEsol": 86}, "elastic_constants_in_r²SCAN_GPa": {"C11": 172, "C12": 48, "C44": 35}, "band_gap_eV": {"r²SCAN": 8.03, "HSE06": 9.34, "PBEsol": 7.24}, "gap_under_pressure_meV_per_GPa": {"r²SCAN": 67.1, "HSE06": 76.0, "PBEsol": 67.5}}, "lowest_form": {"charge": 2, "net_spin_μB": 2, "structure_in_r²SCAN": {"point_group_within_0.04_Å": "m-3m", "in_words": "One Ti lies between the sites, with 8 F at 2.19 Å and 6 Ca at 2.94 to 2.95 Å. The largest moments, in μB, are 1.61 on Ti.", "nearest_atoms_Å": ["Ti 0.00 0.00 0.00", "F 1.27 -1.26 -1.26", "F 1.26 1.27 -1.26", "F 1.26 -1.26 1.27", "F -1.27 1.26 1.26", "F -1.26 1.26 -1.27", "F 1.26 1.27 1.27", "F -1.26 -1.27 -1.27", "F -1.26 -1.27 1.26", "Ca 0.00 2.95 0.00", "Ca 0.00 0.00 2.95", "Ca 0.00 0.00 -2.95", "Ca 0.00 -2.95 0.00", "Ca 2.94 0.00 0.00", "Ca -2.94 -0.01 -0.01"]}, "Bader_charges_and_volumes_in_r²SCAN": "Ti +1.62 e and 9.3 Å³; the perfect host's Ca +1.69 e and 11.3 Å³; the perfect host's F -0.85 e and 14.4 Å³", "elastic_dipole_eV": {"r²SCAN": [9.2, 9.2, 9.2, 0.0, 0.0, 0.0], "HSE06": [8.9, 8.9, 8.9, 0.0, 0.0, 0.0], "PBEsol": [9.0, 9.0, 9.0, 0.0, 0.0, 0.0]}, "relaxation_volume_Å3": {"r²SCAN": 16.6, "HSE06": 17.1, "PBEsol": 16.6}, "relaxation_volume_with_the_Fermi_level_at_the_conduction_band_Å3": {"r²SCAN": 38.1, "HSE06": 41.5, "PBEsol": 38.2}}, "saddle": {"charge": 2, "net_spin_μB": 2, "structure_in_r²SCAN": {"point_group_within_0.04_Å": "1", "in_words": "One Ti has 3 F at 2.02 to 2.04 Å, 4 F at 2.20 to 2.24 Å and 1 Ca at 2.62 Å, and lies 0.84 Å from a site of Ca, which in the perfect crystal has 8 neighbours at a mean 2.35 Å. One F lies between the sites, with 1 Ca at 2.16 Å, 1 Ti at 2.24 Å, 1 Ca at 2.32 Å and 1 F at 2.53 Å. One F lies between the sites, with 1 Ti at 2.02 Å and 2 Ca at 2.44 to 2.48 Å. A site of F, which in the perfect crystal has 4 neighbours at a mean 2.35 Å, is empty, with 3 Ca at 2.38 to 2.53 Å and 1 Ti at 2.47 Å from its middle. A site of F, which in the perfect crystal has 4 neighbours at a mean 2.35 Å, is empty, with 4 Ca at 2.44 to 2.56 Å from its middle. A site of F, which in the perfect crystal has 4 neighbours at a mean 2.35 Å, is empty, with 2 Ca at 2.50 to 2.63 Å, 1 Ca at 2.98 Å and 1 Ti at 3.04 Å from its middle. In all, the count of empty sites is 3, and that of guests and atoms off their own sites 5. The host's other largest moves are F by 0.76 Å, F by 0.71 Å, Ca by 0.64 Å and F by 0.58 Å. The largest moments, in μB, are 1.58 on Ti and 0.14 on Ca.", "nearest_atoms_Å": ["F -1.01 0.80 -0.03", "F -2.96 -0.68 -0.67", "F 2.36 0.18 0.36", "Ti -1.14 -0.85 -1.54", "Ca 0.35 -0.74 0.62", "F -2.05 0.60 -2.65", "F -2.07 -2.39 -2.50", "F 1.33 -2.63 0.83", "F 0.74 0.31 2.58", "F 0.56 -2.18 -1.99", "F -1.25 -2.26 0.19", "F 0.60 0.40 -2.13", "Ca 2.14 1.92 -1.07", "Ca 2.60 -1.19 2.17", "Ca -0.66 2.09 1.86", "Ca -3.31 1.76 -0.97", "Ca -3.40 -0.93 1.71", "Ca 4.91 -0.99 -0.99", "Ca 4.92 1.88 1.86"]}, "Bader_charges_and_volumes_in_r²SCAN": "Ti +1.66 e and 10.4 Å³; F -0.83 e and 13.7 Å³; F -0.81 e and 11.8 Å³", "elastic_dipole_eV": {"r²SCAN": [18.1, 16.1, 12.6, -0.3, 5.6, -2.4], "HSE06": [19.5, 16.0, 13.5, -0.3, 6.0, -2.0], "PBEsol": [17.8, 15.9, 12.4, -0.4, 5.3, -2.1]}, "relaxation_volume_Å3": {"r²SCAN": 27.9, "HSE06": 31.4, "PBEsol": 28.4}, "relaxation_volume_with_the_Fermi_level_at_the_conduction_band_Å3": {"r²SCAN": 49.5, "HSE06": 55.7, "PBEsol": 50.1}}, "hop": {"largest_moves_between_its_ends": "Ca by (2.6, 0.0, -2.6) Å", "barrier_eV": {"r²SCAN": 3.44, "HSE06": 3.3, "PBEsol": 3.22}, "migration_dipole_eV": {"r²SCAN": [8.9, 6.9, 3.4, -0.3, 5.6, -2.4], "HSE06": [10.7, 7.1, 4.6, -0.3, 6.0, -2.0], "PBEsol": [8.8, 7.0, 3.4, -0.4, 5.3, -2.1]}, "migration_volume_Å3": {"r²SCAN": 11.5, "HSE06": 14.3, "PBEsol": 11.9}, "slopes_of_the_barrier": {"meV_per_%_of_biaxial_strain": {"(0 0 1)": {"r²SCAN": -139, "HSE06": -154, "PBEsol": -139}, "(0 1 0)": {"r²SCAN": -85, "HSE06": -116, "PBEsol": -84}, "(1 0 0)": {"r²SCAN": -52, "HSE06": -61, "PBEsol": -55}}, "meV_per_%_of_strain_under_uniaxial_stress": {"[1 1 0]": {"r²SCAN": -2, "HSE06": -10, "PBEsol": -5}, "[1 -1 0]": {"r²SCAN": -72, "HSE06": -70, "PBEsol": -66}, "[1 0 -1]": {"r²SCAN": 59, "HSE06": 59, "PBEsol": 57}, "[0 1 1]": {"r²SCAN": -9, "HSE06": -12, "PBEsol": -9}, "[1 0 1]": {"r²SCAN": -104, "HSE06": -119, "PBEsol": -100}, "[0 1 -1]": {"r²SCAN": -18, "HSE06": -20, "PBEsol": -20}}}, "classical_rates_with_an_assumed_prefactor_of_1e13_per_s": {"at_400_°C": {"log10_of_hops_per_s": {"r²SCAN": -12.8, "HSE06": -11.7, "PBEsol": -11.1}, "factor_at_1_GPa_of_pressure": {"r²SCAN": 0.29, "HSE06": 0.21, "PBEsol": 0.28}, "range_of_the_methods_in_decades": 1.7}}}, "agreement_of_the_methods": "Each of the defect's volumes and slopes has 3 methods. Of the 14 that aren't close to zero, they agree on every sign, and their range is a median 11% of the largest size.", "series_in_r²SCAN": {"hydrostatic_pressure": {"volume_change_%": [-1.5, 0.0, 1.5], "pressure_GPa": [1.39, 0.0, -1.29], "lowest_form": {"mean_distance_from_Ti_to_its_8_nearest_F_Å": [2.186, 2.192, 2.197]}, "saddle": {"mean_distance_from_Ti_to_its_7_nearest_F_Å": [2.136, 2.144, 2.151]}, "barrier_eV": [3.534, 3.441, 3.343]}, "biaxial_strain_on_(0 0 1)_unless_another_is_named": {"strain_%": [-2.0, -1.0, 0.0, 1.0, 2.0], "stress_GPa": [-4.1, -1.99, 0.0, 1.87, 3.64], "volume_change_per_unit_strain": 1.44, "lowest_form": {"mean_distance_from_Ti_to_its_8_nearest_F_Å": [2.18, 2.186, 2.192, 2.197, 2.202]}, "saddle": {"plane": ["(1 0 0)", "(1 0 0)", null, "(0 0 1)", "(0 0 1)"], "mean_distance_from_Ti_to_its_7_nearest_F_Å": [2.126, 2.135, 2.144, 2.151, 2.158]}, "barrier_eV": [3.493, 3.48, 3.441, 3.289, 3.113]}, "uniaxial_stress_along_[1 1 0]_unless_another_is_named": {"strain_%": [-1.0, 0.0, 1.0], "stress_GPa": [-1.04, 0.0, 1.02], "volume_change_per_unit_strain": 0.38, "lowest_form": {"mean_distance_from_Ti_to_its_8_nearest_F_Å": [2.19, 2.192, 2.193]}, "saddle": {"direction": ["[1 0 -1]", null, "[1 0 1]"], "mean_distance_from_Ti_to_its_7_nearest_F_Å": [2.141, 2.144, 2.144]}, "barrier_eV": [3.38, 3.441, 3.337]}}, "run_times": ["r²SCAN relaxation and search for lower states of the perfect supercell, in the DFT code (120 atoms): 142 s on 8 vCPUs (AMD EPYC).", "r²SCAN relaxation and search for lower states, in the DFT code (121 atoms): 223 s on 8 vCPUs (AMD EPYC 9755).", "r²SCAN relaxations and searches for lower states under strain of the perfect supercell, in the DFT code, 6 runs (120 atoms): 189 to 354 s each on 8 vCPUs (AMD EPYC, Intel Xeon).", "r²SCAN relaxations and searches for lower states under strain, in the DFT code (121 atoms): 2,408 s on 8 vCPUs (Intel Xeon).", "r²SCAN saddle search and search for lower states, in the DFT code (121 atoms): 1,478 s on 8 vCPUs (AMD EPYC 9755).", "r²SCAN saddle searches and searches for lower states under strain, in the DFT code (121 atoms): 2,037 s on 8 vCPUs (AMD EPYC 9755).", "HSE06 relaxation and search for lower states of the perfect supercell, in the DFT code (120 atoms): 22 s on one H200.", "HSE06 relaxation and search for lower states, in the DFT code (121 atoms): 24 s on one H100.", "HSE06 saddle search and search for lower states, in the DFT code (121 atoms): 36 s on one H100.", "PBEsol relaxation and search for lower states of the perfect supercell, in the DFT code (120 atoms): 75 s on 8 vCPUs (AMD EPYC).", "PBEsol relaxation and search for lower states, in the DFT code (121 atoms): 165 s on 8 vCPUs (AMD EPYC 9755).", "PBEsol saddle search and search for lower states, in the DFT code (121 atoms): 203 s on 8 vCPUs (AMD EPYC 9755)."]}